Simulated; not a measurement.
{"formula": "Tl3PuF7", "space_group": "Cm", "property": "relaxed structure and formation energy", "method": {"name": "r²SCAN+U (U = 1 eV on Pu)", "program": "dft", "known_error": "On 18 oxides and halides of Np and Pu in our tests, each left out of the fit of its elements' energies, it missed measured formation enthalpies by 0.04 eV per atom on average, but, partly against estimated enthalpies, it put some halides 0.05 to 0.27 too low."}, "notes": ["A learned potential took the relaxation's first steps, and DFT finished it. No distortion of lower symmetry was looked for, except any that an order of spins or orbitals brings, so the crystal may be unstable against one.", "The values with spin–orbit coupling rest on a further run, with no atom moved and the spins started along c. All the others leave it out.", "The hull is built from a list of measured and predicted phases of these elements, in the same method. Most of those were relaxed by a learned potential and then loosely by DFT, which in a few left the potential's cell as it was.", "The energies of the metals with a U, and of O₂, F₂ and Cl₂, each have a shift that is fitted to measured formation enthalpies.", "The density takes Pu's mass number as 244.", "A label such as Tl1 counts that element's sites, in the structure's order.", "The formation energy is relative to hcp Tl, Pu's fitted energy and F₂'s fitted energy.", "Our list of phases has no other structure of this formula, so none was compared.", "The moments on plutonium are the spins alone, without the orbital moment, which opposes the spin and is usually as large or larger. The real moments on plutonium, and their order, may be quite different, or they may vanish.", "Plutonium has no stable isotope, so this crystal is radioactive.", "The formation energy isn't corrected for spin–orbit coupling.", "In our tests on NpO₂ and PuO₂, the gap in r²SCAN+U was 0.9 to 1.4 eV too narrow (against the measured gaps in McCleskey et al., J. Appl. Phys. 113, 013515, 2013).", "r²SCAN+U can choose the wrong magnetic order, or give one to a crystal that really has none."], "caution": "Some of these results are doubtful; see the notes after them.", "values": {"formation_energy_eV_per_atom": -2.833, "energy_above_hull_meV_per_atom": 9, "band_gap_eV": 2.09, "gap_is_direct": false, "least_direct_gap_eV": 2.1, "density_g_per_cm3": 7.41, "volume_Å3_per_atom": 20.18, "magnetic_order": "ferromagnetic", "kind_of_order_is_decided_in_this_method": false, "net_moment_μB_per_formula_unit": 4.0, "band_gap_with_spin_orbit_eV": 2.16, "dimensions_of_bonding": 3, "is_polar": true, "nearest_neighbours_Å": {"Pu–F": 2.18, "Tl–F": 2.53}, "neighbours": {"Tl1": "7 F at 2.53 to 2.98 Å", "Tl2": "7 F at 2.70 to 3.05 Å", "Pu": "7 F at 2.18 to 2.29 Å", "F1, F2, F3 and F4": "1 Pu at 2.22 to 2.29 Å and 3 Tl at 2.53 to 2.98 Å", "F5": "1 Pu at 2.18 Å and 3 Tl (1 at 2.90, 1 at 2.97 and 1 at 3.05 Å)"}, "shortest_distances_of_other_pairs_Å": {"Tl–Tl": 3.9}, "lowest_mixture_of_other_formulas": [{"formula": "Tl2PuF6", "space_group": "Cmcm", "share_of_atoms": 0.818, "formation_energy_eV_per_atom": -3.053, "structure_is_by_analogy": true}, {"formula": "TlF", "space_group": "Pbcm", "share_of_atoms": 0.182, "formation_energy_eV_per_atom": -1.893, "structure_is_from": "the Materials Project"}], "energy_above_that_mixture_meV_per_atom": 9}, "structure": {"cell": {"a": 8.512, "b": 8.435, "c": 7.029, "beta": 118.4}, "sites": [["Tl", "2a", 0, 0, 0], ["Tl", "4b", -0.0078, 0.2461, 0.5252], ["Pu", "2a", 0.5418, 0, 0.0615], ["F", "2a", 0.3975, 0, 0.2552], ["F", "2a", 0.629, 0, 0.8105], ["F", "2a", 0.8478, 0, 0.2337], ["F", "4b", 0.1335, 0.2746, 0.255], ["F", "4b", 0.3563, 0.177, 0.8461]], "relaxed_in": "r²SCAN+U (U = 1 eV on Pu)", "before_relaxation": {"source": "a calculated one from the Alexandria database", "space_group": "Cm", "cell": {"a": 9.027, "b": 8.631, "c": 7.313, "beta": 122.03}, "sites": [["Tl", "2a", 0, 0, 0], ["Tl", "4b", 0.0081, 0.2521, 0.4947], ["Pu", "2a", 0.5487, 0, 0.0341], ["F", "2a", 0.3952, 0, 0.1858], ["F", "2a", 0.6515, 0, 0.8195], ["F", "2a", 0.8816, 0, 0.2485], ["F", "4b", 0.1539, 0.289, 0.2421], ["F", "4b", 0.377, 0.1738, 0.8076]]}}, "notes_on_the_results": {"notes": ["The lowest orders that were compared lie within 1 meV per magnetic atom of each other, so in this method the crystal would order only below about 10 K, if at all, unless other pairs of spins couple more strongly.", "The crystal's relaxation moved far from the starting structure.", "Through its 7 F, each Tl shares edges with 6 Tl and 3 Pu, and corners with 2 Tl and 1 Pu. Through its 7 F, Pu shares edges with 9 Tl, and corners with 3 Tl.", "The magnetic order is undecided, since the lowest states are too close to rank with confidence.", "The gap depends on the order: in r²SCAN+U and on the same k-points, another state, with opposed spins and no net moment, has a gap that is 0.11 eV wider.", "An order of the f orbitals strains the crystal by up to 0.5% and shifts atoms by up to 0.07 Å, which is averaged out in the structure that is given.", "Occupations of the f shells' natural orbitals, out of 1 for each spin, with U = 1 eV on Pu: Pu, majority 0.99 × 4, 0.13, 0.10, 0.06 and minority 0.10, 0.08, 0.07, 0.04 × 3, 0.03. These 5f orbitals are found without spin–orbit coupling, which would mix them, so the real states are combinations of them.", "The electrons with a U may settle in several states, and this is the lowest that a search found in this cell. The orbitals with a U have less symmetry than the starting structure, and the atoms were free to follow.", "The band gap is indirect, from the zone-boundary point k = (0.5, 0.5, 0) to Γ. Both edges of the gap belong to the majority spin. The least direct gap within one spin lies at the zone-boundary point k = (0.5, 0.5, 0). Here k is in the reciprocal axes of the conventional cell."]}, "run_times": {"relaxation_and_ground_state": ["The learned potential PET-OMat, first guess at the structure, which DFT may not use (11 atoms): 11 s on 4 vCPUs (Intel Xeon).", "r²SCAN+U single point, 9 runs (11 atoms, spin-polarised): from 42 s (36 k-points, light settings) to 3.0 min (48 k-points) on 4 vCPUs (Intel Xeon), summing to 15 min.", "r²SCAN+U single point, 8 runs (spin-polarised, light settings): from 14 s (22 atoms, 24 k-points) to 1.8 min (22 atoms, 32 k-points) on 16 vCPUs, summing to 4.3 min.", "r²SCAN+U search for the lowest filling of the orbitals, 3 runs (11 atoms, 12 k-points, spin-polarised, light settings): 42 s to 2.9 min each on 4 vCPUs (Intel Xeon), summing to 4.8 min.", "r²SCAN+U relaxation, 6 runs (spin-polarised): from 2.0 min (11 atoms, 180 k-points, 2 steps) to 8.4 min (11 atoms, 36 k-points, 22 steps) on 16 vCPUs, summing to 24 min.", "r²SCAN+U single point with band energies, 2 runs (11 atoms, 180 k-points, spin-polarised): 42 s (bands at 52 k-points) and 3.1 min (bands at 180 k-points) on 16 vCPUs.", "r²SCAN+U single point with band energies (11 atoms, 36 k-points, bands at 15 k-points, spin-polarised): 88 s on 4 vCPUs (Intel Xeon).", "r²SCAN+U+SOC single point with band energies (11 atoms, 36 k-points, bands at 15 k-points): 3.3 min on 16 vCPUs (Intel Xeon).", "Together these used 11 vCPU-hours."]}}